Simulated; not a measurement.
{"material": "amorphous Zn₃₃Ga₃₀In₂₃Al₁₄ oxide", "nominal_atomic_percent": {"Al": 6.0, "Ga": 12.85, "In": 9.85, "O": 57.17, "Zn": 14.13}, "how_its_cells_were_made": "The learned potential PET-MAD-S 1.6 cooled 6 melts of about 99 atoms (starting temperature 3000 to 3700 K) at 65 to 82 K/ps, with its pressure corrected to DFT's, to 45% of their starting temperature, and then to 300 K in a few ps. VASP, in r²SCAN+rVV10 without spin, then relaxed each glass's atoms and volume at 0 K. Springs kept the hot anions from pairing. So fast a quench leaves more disorder than a real glass has, and the composition may really crystallise or unmix.", "cell": "Number 4 of 6. One cell's values scatter about the glass's.", "atoms_in_the_cell": {"Al": 7, "Ga": 13, "In": 10, "O": 59, "Zn": 14}, "structure": {"method": "A learned potential's quench, last relaxed in r²SCAN+rVV10 by our DFT code.", "cubic_cell_side_angstrom": 10.866, "positions_angstrom": {"Al": [[4.46, 4.5, 10.26], [6.14, 1.59, 5.76], [1.52, 3.96, 9.1], [4.09, 3.16, 4.55], [3.39, 1.61, 7.23], [8.23, 10.37, 4.49], [8.76, 10.75, 9.13]], "Ga": [[7.6, 3.88, 7.09], [4.41, 7.64, 5.24], [10.1, 1.23, 2.73], [8.43, 6.45, 2.46], [10.15, 3.65, 4.94], [8.28, 7.58, 10.34], [6.3, 9.62, 9.84], [8.69, 9.42, 1.62], [9.43, 2.69, 9.77], [9.68, 8.64, 6.71], [7.35, 1.14, 0.8], [3.2, 8.58, 2.41], [6.12, 1.76, 8.92]], "In": [[0.5, 6.94, 1.25], [0.72, 8.72, 9.52], [3.69, 0.14, 10.62], [9.85, 5.55, 8.83], [7.45, 3.16, 3.61], [7.79, 6.42, 5.5], [3.26, 9.47, 7.84], [2.1, 5.6, 3.68], [7.1, 4.3, 0.47], [1.06, 6.77, 6.44]], "O": [[9.03, 6.98, 4.05], [4.6, 7.49, 1.76], [0.63, 4.95, 5.08], [7.04, 10.61, 8.35], [1.96, 10.41, 9.48], [1.96, 7.7, 0.05], [5.8, 3.46, 9.7], [7.43, 1.02, 4.78], [4.67, 0.73, 6.08], [6.55, 2.36, 1.88], [5.9, 0.04, 0.27], [1.82, 7.99, 7.93], [4.46, 9.19, 9.65], [4.25, 9.05, 3.96], [6.7, 2.31, 7.25], [10.1, 1.08, 9.2], [1.74, 7.56, 2.95], [3.87, 4.58, 3.58], [8.35, 9.62, 10.54], [10.39, 8.79, 1.93], [0.68, 1.91, 1.88], [7.0, 8.06, 8.99], [8.98, 3.74, 8.26], [3.76, 1.78, 3.5], [10.13, 7.29, 10.04], [7.5, 9.58, 3.1], [4.69, 6.1, 9.64], [9.71, 5.74, 1.42], [3.04, 10.12, 1.52], [2.9, 6.62, 5.4], [5.93, 6.93, 4.38], [1.98, 2.51, 8.22], [5.0, 4.48, 1.08], [0.97, 5.1, 7.85], [1.27, 4.84, 1.92], [3.29, 3.03, 6.1], [7.75, 1.48, 9.85], [7.71, 7.72, 1.27], [3.25, 1.91, 0.76], [1.79, 10.59, 3.98], [4.84, 8.57, 6.77], [8.42, 4.17, 5.4], [4.37, 1.13, 8.71], [0.06, 3.88, 10.08], [8.1, 9.21, 5.88], [9.53, 2.97, 3.31], [0.25, 8.57, 5.58], [9.93, 10.85, 4.14], [8.85, 0.47, 1.62], [2.75, 4.28, 10.23], [9.53, 6.78, 7.05], [9.9, 9.6, 8.25], [6.74, 5.5, 7.02], [0.16, 2.31, 5.82], [7.87, 5.74, 9.95], [8.8, 3.12, 0.6], [7.17, 5.06, 2.55], [2.19, 0.26, 6.87], [5.81, 3.09, 4.87]], "Zn": [[6.28, 6.27, 8.69], [0.95, 0.86, 8.46], [1.49, 3.61, 6.47], [3.68, 10.86, 4.55], [6.01, 8.43, 2.91], [4.64, 2.6, 1.87], [2.01, 3.35, 0.97], [3.85, 7.49, 10.61], [6.59, 9.21, 7.11], [10.35, 3.92, 1.54], [2.25, 0.84, 2.37], [0.79, 0.56, 5.37], [0.39, 9.07, 3.69], [5.2, 5.72, 2.65]]}}, "density": {"method": "The volume that VASP's r²SCAN+rVV10 gave after the learned potential's quench.", "known_error": "It was 4% from the measured density (root mean square) in 45 oxide glasses and dense films.", "g_per_cm3": 5.31}, "thermal_conductivity": {"method": "Calculated by the harmonic theory of Allen and Feldman, in r²SCAN+rVV10 without spin, by our plane-wave PAW DFT code. That relaxed the cell's atoms again at its volume, to 0.003 eV/Å, and found its force constants by perturbation theory, at 500 eV and Γ. They were interpolated to 4×4×4 wavevectors, with the long-ranged forces of the Born charges. A mode's diffusivity sums its couplings to the others by the heat flux, and we gave that sum's delta function a Gaussian's standard deviation of 1 meV, which is four spacings of the lower half of the modes. The modes have Bose–Einstein statistics, and the structure is frozen at every temperature. Anharmonicity, the long free paths of sound waves, any electrons' heat and a film's interfaces are left out.", "known_error": "It usually reads low, and it failed its check on films. For about 55 bulk oxide glasses at room temperature, it gave a median 0.8 of the measured value, and 0.65 to 1.1 for eight in ten. About a quarter of those were measured as diffusivities, which we multiplied by our own heat capacities. For 19 oxide and nitride films the median was 0.8 too, but that range was 0.5 to 1.6, and it predicted the changes between one laboratory's films no better than assuming none. In–Zn and In–Ga–Zn oxides read 0.45 to 0.75, and no oxide of Hf or Zr could be checked. Other temperatures are nearly unchecked, and the cold values can be much lower still, as Si₃N₄'s was at 100 K.", "at_300_k_w_per_m_k": 0.757, "along_x_y_and_z_at_300_k_w_per_m_k": [0.792, 0.747, 0.732], "by_temperature_w_per_m_k": {"100 K": 0.426, "150 K": 0.559, "200 K": 0.65, "250 K": 0.713, "300 K": 0.757, "400 K": 0.812, "500 K": 0.842, "600 K": 0.86}}, "dielectric_response": {"method": "Perturbation theory in r²SCAN+rVV10 by our DFT code, on a shifted 2×2×2 mesh, with the ions' part from the harmonic modes at Γ. One soft mode can dominate that part in a cell.", "known_error": "These weren't themselves checked against measurements. In 356 oxide cells both constants were a median 2% above those of a method in VASP, whose static constant erred by about 25% against measured oxides. That one was 1.6 to 1.8 times too high for five of nine films with much La or Zr, and only 0.4 to 0.6 of the four highest measured constants, those of Nb₂O₅, SrTa₂O₆, LaLuO₃ and a bismuth borate.", "electronic_dielectric_constant": 3.7, "static_dielectric_constant": 11.7, "mean_born_charges_e": {"Al": 2.71, "Ga": 2.86, "In": 3.18, "O": -2.0, "Zn": 2.13}}, "run_times": ["r²SCAN+rVV10 relaxation, perturbation theory with a field and Allen–Feldman sums in our DFT code (103 atoms): 634 s on 16 vCPUs (AMD EPYC)."]}